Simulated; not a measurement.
{"formula": "Sr9Cr5O18", "space_group": "Cmc2_1", "property": "band gap", "method": {"name": "HSE06, without phonons or spin–orbit coupling", "program": "dft", "known_error": "In our tests on 44 magnetic insulators of 3d metals, HSE06 missed the measured gap, mostly an edge of absorption, by 0.7 eV on average, and was usually too wide."}, "notes": ["The least direct gap is taken within one spin.", "HSE06's band edges were sought on its k-mesh, at points where the ground state's bands lie at or near their edges, and where its own levels pointed to a narrower gap. So a place that symmetry doesn't fix is usually taken from those bands, and is only rough.", "HSE06 can hold up moments and open a false gap in a compound that is really a metal, as many with one d electron or a mixed valence are.", "Coordinates of k are in the reciprocal axes of the conventional cell.", "The remaining notes are on the crystal's structure and ground state.", "r²SCAN+U can choose the wrong magnetic order, or give one to a crystal that really has none."], "caution": "The crystal's structure or ground state is in some doubt; see the notes after the results.", "structure": {"cell": {"a": 30.098, "b": 5.403, "c": 10.797}, "sites": [["Sr", "4a", 0, -0.0115, 0], ["Sr", "8b", 0.0841, 0.0057, 0.247], ["Sr", "8b", 0.0845, 0.4854, 0.0003], ["Sr", "8b", 0.2033, -0.0002, 0.748], ["Sr", "8b", 0.2059, 0.4845, 0.9976], ["Cr", "4a", 0, 0.4343, 0.7811], ["Cr", "8b", 0.1443, 0.0094, 0.4977], ["Cr", "8b", 0.1536, 0.4995, 0.7478], ["O", "4a", 0, 0.1025, 0.7589], ["O", "4a", 0, 0.4773, 0.9466], ["O", "8b", 0.0525, 0.4611, 0.2274], ["O", "8b", 0.0782, 0.0057, 0.4985], ["O", "8b", 0.145, 0.2436, 0.8686], ["O", "8b", 0.1414, 0.2728, 0.6288], ["O", "8b", 0.1412, 0.2745, 0.3671], ["O", "8b", 0.1461, 0.2444, 0.1263], ["O", "8b", 0.2117, 0.0292, 0.497], ["O", "8b", 0.2129, 0.4987, 0.7483]], "relaxed_in": "r²SCAN+U (U = 1 eV on Cr)", "starting_structure": "a calculated one from the Materials Project"}, "values": {"band_gap_eV": 2.04, "gap_type": "between opposite spins", "valence_top_at": "zone-boundary point k = (0.5, 0.5, 0)", "conduction_bottom_at": "near k = (0, 0.22, 0)", "least_direct_gap_eV": 2.12, "least_direct_gap_at": "near k = (0.17, 0.14, 0)", "sizes_of_the_largest_moments_within_atomic_spheres_μB": {"Cr": 2.38}}, "ground_state": {"method": "r²SCAN+U", "program": "dft", "energy_above_hull_meV_per_atom": 0, "band_gap_eV": 0.49, "magnetic_order": "ferrimagnetic", "kind_of_order_is_decided_in_this_method": false}, "notes_on_the_results": {"notes": ["The valence top is in the spin of the negative moments, and the conduction bottom in the other.", "The remaining notes are on the crystal's structure and ground state.", "The magnetic order is undecided, since the lowest states are too close to rank with confidence."]}, "run_times": {"this_property": ["HSE06 single point with band energies (64 atoms, 6 k-points, bands at 6 k-points, spin-polarised): 3.3 min on 32 vCPUs (Intel Xeon)."]}}